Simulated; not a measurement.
{"conductor": "Os (hcp)", "space_group": "P6_3/mmc (194)", "shape": "a free-standing (0001) film", "atoms_in_the_bare_cut's_repeat": "Os11", "nominal_thickness_nm_at_r²SCAN's_lattice": 2.38, "series": ["The (0001) films of Os (hcp)"], "about": "The ballistic conductance counts the channels that are open along the current, with the atoms at rest. It's the most that this perfect periodic structure could pass, with ideal contacts, and isn't a resistivity: a real line conducts far less once it's longer than a mean free path, and roughness can scatter its surface's states most.", "method": "Plane-wave PAW DFT in VASP, in r²SCAN, PBEsol, RPBE and PBEsol+SOC, at 450 eV, with the datasets Os, about 15 Å of vacuum and no dipole correction. The structure is r²SCAN's, and in PBEsol and RPBE it's scaled evenly to that method's own bulk volume, without being relaxed again. PBEsol+SOC adds spin–orbit coupling to PBEsol's converged potential, without further self-consistency. The self-consistent run, which gives the work function, has a Gaussian smearing of 0.06 eV, and k-points that span 60 Å or more. In its fixed potential we took the bands and their slopes at 1374 k-points in r²SCAN, on a mesh that is 3 times as fine near the Fermi level. Our own script then continued each level linearly across its cell of that mesh, found the chemical potential at 300 K, and averaged the number of open channels over the electrons' energies. The bulk's values are calculated likewise, along the same direction. The nominal thickness is that of a layer that holds the conductor's atoms at the bulk's mean volume for an atom. The excess energy is at 0 K, over as much of the bulk crystal as its atoms make. 1 fΩ m² is 10⁻¹⁵ Ω m², and one quantum is 77.5 µS.", "structure_found_by": "It's a flat cut through the crystal. It keeps r²SCAN's bulk lattice along its plane, in the shortest repeat. PBEsol relaxed all its atoms, both as cut and from a shaken start with no symmetry. The shaken one ended no lower, to within 5 meV, so r²SCAN then relaxed the other. Longer repeats and other packings weren't searched, so it needn't be the lowest form, and a real film might reconstruct or break up. r²SCAN's relaxation has 0.1 eV of smearing, and k-points that span 40 Å or more. With those it also tried a start with parallel moments and one with mixed signs. No moment of 0.1 μB stayed that lowers the cell by 3 meV, so the final runs start with no spin.", "tests": "Our sums gave free electrons' exact conductance within 1% in one, two and three dimensions, but they can miscount at a node or a small gap, usually upwards, unless the mesh there is very fine. Several metals' bulk conductances are within about 1% of those that a second code, our DFT code, gave by another method, and CoSi's and CuAl2's within 3%. A finer mesh moved most tested bulks' by at most about 1%. In seven films, of Cu, Ru, Mo, NiAl, MoP, CoSi and NbAs, a cutoff of 600 eV, 5 Å more vacuum, denser k-points or a finer mesh for the bands moved r²SCAN's conductance by at most 1.1%, its excess energy by 0.4% and its work function by 0.03 eV (0.7%). ", "lab_check": "The conductance hasn't been checked against measurements. The work functions missed our check, on 24 clean faces of ten elements, in films of 1.5 nm or more, against Derry, Kern and Worth's recommended values (as arXiv:1902.07811 quotes them). On average r²SCAN's were 0.28 eV (5.9%) off, PBEsol's 0.20 eV (4.2%) and RPBE's 0.41 eV (8.7%), mostly too low, where our mark was 5%. Their changes between faces were 38 to 43% off, against a mark of 35%, though about 89% had the right sign.", "results": {"r²SCAN": {"ballistic_conductance_along": {"[11-20]": {"in_quanta_of_2e2_over_h_per_nm_of_width": 38.7, "per_area_of_the_cross_section_per_fOhm_m2": 1.26, "the_bulk's_per_fOhm_m2": 1.17, "over_the_bulk's": 1.07, "quanta_with_the_chemical_potential_shifted_by_eV": {"-0.2": 38.8, "-0.1": 38.2, "+0.1": 38.4, "+0.2": 39.0}, "conductivity_over_the_bulk's_if_all_states_had_one_lifetime": 0.982}, "[1-100]": {"in_quanta_of_2e2_over_h_per_nm_of_width": 38.0, "per_area_of_the_cross_section_per_fOhm_m2": 1.24, "the_bulk's_per_fOhm_m2": 1.12, "over_the_bulk's": 1.1, "quanta_with_the_chemical_potential_shifted_by_eV": {"-0.2": 38.4, "-0.1": 37.6, "+0.1": 37.5, "+0.2": 37.7}, "conductivity_over_the_bulk's_if_all_states_had_one_lifetime": 0.982}}, "density_of_states_at_the_chemical_potential_per_eV_and_atom_of_the_conductor": 0.668, "the_bulk's_density_of_states": 0.577, "work_function_eV": 5.36, "excess_energy_eV_per_atom": 0.235, "excess_energy_per_nominal_surface_J_m2": 3.19}, "PBEsol": {"lengths_scaled_by": 0.9967, "ballistic_conductance_along": {"[11-20]": {"in_quanta_of_2e2_over_h_per_nm_of_width": 39.1, "per_area_of_the_cross_section_per_fOhm_m2": 1.28, "the_bulk's_per_fOhm_m2": 1.19, "over_the_bulk's": 1.08, "quanta_with_the_chemical_potential_shifted_by_eV": {"-0.2": 39.4, "-0.1": 38.8, "+0.1": 38.9, "+0.2": 39.3}, "conductivity_over_the_bulk's_if_all_states_had_one_lifetime": 0.981}, "[1-100]": {"in_quanta_of_2e2_over_h_per_nm_of_width": 38.4, "per_area_of_the_cross_section_per_fOhm_m2": 1.26, "the_bulk's_per_fOhm_m2": 1.14, "over_the_bulk's": 1.11, "quanta_with_the_chemical_potential_shifted_by_eV": {"-0.2": 39.0, "-0.1": 38.2, "+0.1": 37.9, "+0.2": 38.0}, "conductivity_over_the_bulk's_if_all_states_had_one_lifetime": 0.981}}, "density_of_states_at_the_chemical_potential_per_eV_and_atom_of_the_conductor": 0.696, "the_bulk's_density_of_states": 0.59, "work_function_eV": 5.42, "excess_energy_eV_per_atom": 0.248, "excess_energy_per_nominal_surface_J_m2": 3.38}, "RPBE": {"lengths_scaled_by": 1.0085, "ballistic_conductance_along": {"[11-20]": {"in_quanta_of_2e2_over_h_per_nm_of_width": 38.7, "per_area_of_the_cross_section_per_fOhm_m2": 1.25, "the_bulk's_per_fOhm_m2": 1.17, "over_the_bulk's": 1.07, "quanta_with_the_chemical_potential_shifted_by_eV": {"-0.2": 38.7, "-0.1": 38.3, "+0.1": 38.5, "+0.2": 39.1}, "conductivity_over_the_bulk's_if_all_states_had_one_lifetime": 0.971}, "[1-100]": {"in_quanta_of_2e2_over_h_per_nm_of_width": 38.0, "per_area_of_the_cross_section_per_fOhm_m2": 1.23, "the_bulk's_per_fOhm_m2": 1.12, "over_the_bulk's": 1.1, "quanta_with_the_chemical_potential_shifted_by_eV": {"-0.2": 38.4, "-0.1": 37.7, "+0.1": 37.5, "+0.2": 37.8}, "conductivity_over_the_bulk's_if_all_states_had_one_lifetime": 0.971}}, "density_of_states_at_the_chemical_potential_per_eV_and_atom_of_the_conductor": 0.733, "the_bulk's_density_of_states": 0.629, "work_function_eV": 5.13, "excess_energy_eV_per_atom": 0.208, "excess_energy_per_nominal_surface_J_m2": 2.77}, "PBEsol+SOC": {"lengths_scaled_by": 0.9967, "ballistic_conductance_along": {"[11-20]": {"in_quanta_of_2e2_over_h_per_nm_of_width": 36.8, "per_area_of_the_cross_section_per_fOhm_m2": 1.2, "the_bulk's_per_fOhm_m2": 1.13, "over_the_bulk's": 1.07, "quanta_with_the_chemical_potential_shifted_by_eV": {"-0.2": 36.7, "-0.1": 37.5, "+0.1": 37.7, "+0.2": 38.5}, "conductivity_over_the_bulk's_if_all_states_had_one_lifetime": 0.976}, "[1-100]": {"in_quanta_of_2e2_over_h_per_nm_of_width": 36.3, "per_area_of_the_cross_section_per_fOhm_m2": 1.19, "the_bulk's_per_fOhm_m2": 1.09, "over_the_bulk's": 1.09, "quanta_with_the_chemical_potential_shifted_by_eV": {"-0.2": 36.5, "-0.1": 37.1, "+0.1": 36.9, "+0.2": 37.4}, "conductivity_over_the_bulk's_if_all_states_had_one_lifetime": 0.976}}, "density_of_states_at_the_chemical_potential_per_eV_and_atom_of_the_conductor": 0.683, "the_bulk's_density_of_states": 0.603}}, "agreement_on_the_conductance_per_area": {"[11-20]": {"range_across_methods_as_percent_of_their_mean": 6, "it_is": "above the bulk's in every method"}, "[1-100]": {"range_across_methods_as_percent_of_their_mean": 6, "it_is": "above the bulk's in every method"}}, "inside_the_film": {"about": "In r²SCAN. The shares of the conductance along [11-20] weigh each state by its projections on the atoms' spheres, which favour d orbitals.", "layers": 11, "spacings_of_the_top_layers_in_the_bulk_and_here_A": [[2.16, 2.079], [2.16, 2.16], [2.16, 2.178]], "percent_of_the_conductance_by_layer_from_the_top": [["Os", 12.5], ["Os", 7.8], ["Os", 8.6], ["Os", 8.7], ["Os", 8.4], ["Os", 8.0], ["Os", 8.4], ["Os", 8.7], ["Os", 8.6], ["Os", 7.8], ["Os", 12.5]]}, "structure_in_r²SCAN": {"repeat_A": [[2.7405, 0.0, 0.0], [1.3703, 2.3734, 0.0]], "currents'_directions": {"[11-20]": [1.0, 0.0, 0.0], "[1-100]": [0.0, -1.0, 0.0]}, "atoms_A": [["Os", 1.37, 0.791, 7.571], ["Os", 2.741, 1.582, 9.649], ["Os", 1.37, 0.791, 11.809], ["Os", 2.741, 1.582, 13.987], ["Os", 1.37, 0.791, 16.14], ["Os", 2.741, 1.582, 18.3], ["Os", 1.37, 0.791, 20.46], ["Os", 2.741, 1.582, 22.613], ["Os", 1.37, 0.791, 24.791], ["Os", 2.741, 1.582, 26.951], ["Os", 1.37, 0.791, 29.029]]}, "run_times": ["r²SCAN relaxation of a bulk crystal, in VASP, 2 runs (2 atoms): 18 to 80 s each on 16 vCPUs (AMD EPYC, Intel Xeon).", "r²SCAN bands of a bulk crystal, in VASP (2 atoms): 145 s on 16 vCPUs (AMD EPYC).", "PBEsol relaxation of a bulk crystal, in VASP, 2 runs (2 atoms): 9 to 31 s each on 16 vCPUs (AMD EPYC, Intel Xeon).", "PBEsol bands of a bulk crystal, in VASP (2 atoms): 44 s on 16 vCPUs (Intel Xeon).", "RPBE relaxation of a bulk crystal, in VASP, 2 runs (2 atoms): 13 to 30 s each on 16 vCPUs (AMD EPYC, Intel Xeon).", "RPBE bands of a bulk crystal, in VASP (2 atoms): 77 s on 16 vCPUs (AMD EPYC).", "PBEsol bands with spin–orbit coupling of a bulk crystal, in VASP (2 atoms): 180 s on 16 vCPUs (Intel Xeon).", "PBEsol relaxation of a film, in VASP, 2 runs (11 atoms): 176 to 647 s each on 16 vCPUs (AMD EPYC, Intel Xeon).", "r²SCAN relaxation of a film, in VASP (11 atoms): 555 s on 16 vCPUs (Intel Xeon).", "r²SCAN single point of a film, in VASP, 2 runs (11 atoms): 671 to 1,125 s each on 16 vCPUs (AMD EPYC, Intel Xeon).", "r²SCAN bands of a film, in VASP (11 atoms): 4,843 s on 16 vCPUs (AMD EPYC).", "r²SCAN single point of a bulk crystal, in VASP (2 atoms): 44 s on 16 vCPUs (Intel Xeon).", "PBEsol bands of a film, in VASP (11 atoms): 1,492 s on 16 vCPUs (AMD EPYC).", "PBEsol single point of a bulk crystal, in VASP (2 atoms): 14 s on 16 vCPUs (Intel Xeon).", "RPBE bands of a film, in VASP (11 atoms): 2,043 s on 16 vCPUs (AMD EPYC).", "RPBE single point of a bulk crystal, in VASP (2 atoms): 15 s on 16 vCPUs (AMD EPYC).", "PBEsol bands with spin–orbit coupling of a film, in VASP (11 atoms): 4,266 s on 16 vCPUs (AMD EPYC)."]}